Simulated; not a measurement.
{"material": "amorphous Al₆₂Y₃₁La₇ oxide", "family": "amorphous high-κ oxides", "design": {"base": "Al", "second": "Y", "second_percent": 31, "third": "La", "third_percent": 7, "fourth": null, "fourth_percent": 0, "nitrogen": 0}, "nominal_atomic_percent": {"Al": 24.8, "La": 2.8, "O": 60.0, "Y": 12.4}, "method": "One cell of this glass, which learned potentials quenched from the melt and DFT then relaxed. One cell's values scatter about the glass's. Springs kept the hot anions from pairing. So fast a quench leaves more disorder than a real glass has, and the composition may really crystallise or unmix. VASP then calculated the cells in r²SCAN+rVV10 at one k-point, without spin. A cell counts as relaxed if no force is over 0.15 eV/Å. A learned potential proposes how the ions follow a strain or a field, and directions in which it slides are pinned. That can leave one cell's modulus a fifth too high. The moduli are Voigt's averages, an upper bound. Neighbours are counted within 1.32 times the cation's usual distance to its three nearest anions, and their means are over the cations. The mean bond length averages each kind of bond's median. The formation energy is from the elements' crystals and molecules, whose runs had their own cutoff and k-meshes, with no correction. The electrons' responses are plain r²SCAN's. The spectrum is of independent electrons on a finer mesh, with the empty bands raised by HSE06's shift. Tauc's line is fitted where α is 30,000 to 200,000 per cm, and no gap is given where it ends well below the cells' lowest transitions. The index is at 633 nm, from ε∞ in a finite field, with that spectrum's dispersion.", "check_against_measurements": {"summary": "Against measurements on dense films and bulk glasses of oxides and oxynitrides, this method's mean error, and its root-mean-square error in a change, were: density 1% low and 5% (45 cases); Young's modulus 18% low and 21% (29 cases); index 1% high and 3% (34 cases); dielectric constant κ 3% low and 37% (76 cases); Tauc gap 13% low and 23% (31 cases, and 1 with no value). Over amorphous materials of all sorts, they were 1% high and 2% for 50 bond lengths, and 1% high and 13% for 53 coordination numbers. No formation energy or thermal conductivity was compared.", "properties": {"density": {"bar": "met", "least_change_taken_as_resolved": "12%"}, "Young's modulus": {"bar": "missed, with an error in a change of 21% (23% among films), against a bar of 11% and 64% for predicting no change", "least_change_taken_as_resolved": "26%"}, "refractive index": {"bar": "missed, with an error in a change of 4.1% among films, against a bar of 3.5% and 19% for predicting no change", "least_change_taken_as_resolved": "7%"}, "dielectric constant κ": {"bar": "missed, with an error in a change of 37% (45% among films), against a bar of 15% and 90% for predicting no change", "least_change_taken_as_resolved": "57%"}, "Tauc gap": {"bar": "missed, with an error in a change of 23%, against a bar of 9% and 39% for predicting no change", "least_change_taken_as_resolved": "26%"}, "mean bond length": {"bar": "missed, with an error in a change of 2.7% among films, against a bar of 2% and 22% for predicting no change", "least_change_taken_as_resolved": "4%"}, "mean coordination number": {"bar": "missed, with an error in a change of 13% (15% among films), against a bar of 10% and 69% for predicting no change", "least_change_taken_as_resolved": "17%"}}}, "atoms_in_the_cell": {"Al": 25, "La": 3, "O": 60, "Y": 12}, "density_g_per_cm3": 4.098, "youngs_modulus_gpa": 112.363, "mean_coordination": 5.225, "mean_bond_length_angstrom": 2.06, "formation_energy_ev_per_atom": -3.464, "bulk_modulus_gpa": 92.515, "shear_modulus_gpa": 43.297, "failures": [], "structure_from_the_learned_potential": {"cubic_cell_side_angstrom": 10.829, "positions_angstrom": {"Al": [[4.605, 2.035, 2.455], [9.823, 3.743, 1.066], [1.107, 5.901, 4.528], [0.69, 4.049, 6.441], [8.408, 8.153, 0.831], [8.005, 9.998, 5.14], [9.63, 3.16, 8.957], [4.343, 5.553, 3.986], [10.79, 2.708, 4.09], [0.995, 5.827, 1.471], [1.091, 8.655, 1.19], [6.161, 5.557, 6.633], [5.68, 8.102, 5.741], [5.439, 0.2, 7.425], [5.268, 10.721, 4.829], [7.46, 0.165, 0.016], [9.661, 0.145, 2.64], [8.427, 7.243, 6.476], [8.512, 4.286, 5.446], [5.019, 1.944, 10.771], [7.598, 1.946, 3.708], [8.204, 0.484, 7.895], [1.79, 3.141, 1.612], [0.554, 7.844, 6.666], [7.803, 5.34, 10.483]], "La": [[2.734, 9.606, 8.584], [10.727, 0.51, 10.457], [0.196, 6.219, 9.256]], "O": [[1.712, 9.799, 10.781], [0.203, 3.897, 8.224], [6.988, 9.305, 0.551], [1.774, 2.089, 0.202], [9.822, 2.608, 10.597], [4.251, 0.719, 3.676], [8.295, 4.564, 1.189], [2.748, 2.243, 2.718], [8.053, 10.265, 9.295], [1.026, 1.474, 4.874], [9.338, 1.608, 3.613], [4.572, 3.809, 3.971], [8.759, 0.337, 1.148], [7.737, 3.687, 4.016], [8.927, 5.985, 5.33], [6.704, 1.676, 10.381], [2.268, 8.923, 2.565], [10.718, 5.064, 0.356], [8.211, 7.06, 10.272], [6.395, 2.131, 2.484], [6.109, 4.966, 10.467], [1.548, 7.124, 0.459], [1.167, 4.077, 4.584], [9.194, 9.751, 3.795], [4.239, 0.642, 6.214], [7.628, 7.397, 2.229], [0.899, 5.826, 6.439], [6.727, 1.362, 7.576], [4.492, 0.709, 1.04], [6.84, 7.097, 7.314], [2.574, 5.139, 9.31], [9.969, 3.305, 5.714], [4.394, 2.373, 9.197], [5.028, 10.046, 8.801], [6.959, 0.481, 4.492], [4.667, 3.307, 1.074], [0.11, 3.182, 2.313], [4.875, 7.626, 10.757], [7.277, 4.236, 6.671], [0.573, 7.681, 4.878], [4.972, 4.957, 7.706], [2.864, 6.331, 4.554], [4.995, 8.968, 4.194], [5.561, 6.278, 5.141], [9.515, 1.59, 8.203], [1.667, 7.577, 8.108], [8.408, 4.396, 9.127], [6.184, 9.802, 6.307], [8.948, 10.531, 6.508], [7.704, 8.234, 5.18], [2.402, 3.538, 6.809], [9.806, 7.671, 7.43], [0.215, 6.112, 2.982], [2.369, 4.777, 1.563], [4.047, 7.988, 6.606], [10.093, 8.417, 1.296], [1.428, 0.803, 8.401], [4.916, 6.096, 2.39], [1.336, 9.514, 6.448], [0.413, 0.083, 1.967]], "Y": [[3.992, 5.551, 0.171], [2.305, 2.876, 8.956], [5.562, 8.174, 1.99], [3.087, 5.941, 7.284], [3.07, 2.389, 4.984], [6.409, 4.316, 2.22], [2.556, 0.186, 1.832], [6.327, 3.359, 8.587], [9.397, 7.54, 3.587], [0.178, 0.552, 6.604], [6.35, 8.371, 9.343], [2.663, 8.635, 4.723]]}}, "structure_relaxed_by_dft": {"cubic_cell_side_angstrom": 10.811, "positions_angstrom": {"Al": [[4.612, 2.106, 2.499], [9.82, 3.739, 1.066], [1.09, 5.893, 4.523], [0.695, 4.049, 6.438], [8.329, 8.122, 0.857], [7.965, 9.958, 5.164], [9.623, 3.174, 8.937], [4.324, 5.528, 3.956], [10.785, 2.691, 4.081], [0.977, 5.875, 1.47], [1.014, 8.772, 1.254], [6.137, 5.52, 6.607], [5.692, 8.072, 5.723], [5.441, 0.194, 7.407], [5.27, 10.704, 4.808], [7.449, 0.17, 0.048], [9.665, 0.053, 2.65], [8.409, 7.207, 6.488], [8.513, 4.244, 5.45], [5.032, 1.951, 10.771], [7.633, 1.923, 3.668], [8.196, 0.492, 7.9], [1.793, 3.176, 1.614], [0.546, 7.853, 6.643], [7.801, 5.346, 10.447]], "La": [[2.727, 9.631, 8.549], [10.695, 0.507, 10.398], [0.207, 6.244, 9.248]], "O": [[1.709, 9.811, 10.718], [0.215, 3.912, 8.215], [6.939, 9.298, 0.561], [1.761, 2.081, 0.23], [9.807, 2.607, 10.573], [4.258, 0.75, 3.678], [8.31, 4.587, 1.171], [2.744, 2.266, 2.716], [8.083, 10.268, 9.313], [1.056, 1.446, 4.824], [9.376, 1.541, 3.613], [4.581, 3.777, 3.928], [8.755, 0.331, 1.178], [7.808, 3.665, 3.977], [8.931, 5.947, 5.356], [6.714, 1.685, 10.363], [2.393, 8.914, 2.531], [10.742, 5.032, 0.348], [8.18, 7.066, 10.248], [6.41, 2.159, 2.472], [6.115, 4.948, 10.443], [1.44, 7.216, 0.485], [1.154, 4.071, 4.586], [9.156, 9.687, 3.829], [4.229, 0.621, 6.206], [7.521, 7.358, 2.234], [0.893, 5.83, 6.432], [6.719, 1.36, 7.563], [4.524, 0.714, 1.055], [6.816, 7.055, 7.305], [2.555, 5.158, 9.293], [9.971, 3.254, 5.728], [4.381, 2.38, 9.203], [5.028, 10.034, 8.786], [6.962, 0.478, 4.467], [4.658, 3.325, 1.075], [0.113, 3.148, 2.31], [4.845, 7.599, 10.693], [7.244, 4.192, 6.638], [0.578, 7.675, 4.854], [4.948, 4.933, 7.691], [2.854, 6.302, 4.54], [4.999, 8.958, 4.193], [5.532, 6.246, 5.122], [9.499, 1.609, 8.18], [1.666, 7.598, 8.079], [8.414, 4.42, 9.086], [6.202, 9.788, 6.29], [8.926, 10.501, 6.518], [7.661, 8.182, 5.189], [2.399, 3.521, 6.803], [9.783, 7.688, 7.422], [0.179, 6.069, 2.988], [2.357, 4.82, 1.559], [4.058, 7.974, 6.589], [9.991, 8.361, 1.361], [1.394, 0.825, 8.378], [4.887, 6.092, 2.369], [1.323, 9.52, 6.416], [0.422, 10.601, 1.947]], "Y": [[3.999, 5.533, 0.161], [2.291, 2.89, 8.96], [5.449, 8.194, 1.96], [3.084, 5.943, 7.261], [3.077, 2.364, 4.992], [6.431, 4.346, 2.205], [2.591, 0.223, 1.809], [6.318, 3.355, 8.579], [9.325, 7.485, 3.575], [0.158, 0.572, 6.558], [6.337, 8.349, 9.317], [2.672, 8.623, 4.7]]}}, "run_times": ["melt and quench on the learned potential PET-MAD-S 1.6 (with VASP's single points, to correct its pressure), 6 runs (100 atoms): 3,637 to 3,896 s each on 4 vCPUs (Intel Xeon).", "r²SCAN+rVV10 relaxation in VASP, 6 runs (100 atoms): 393 to 967 s each on 16 vCPUs (AMD EPYC, Intel Xeon).", "r²SCAN response to a field in VASP, 4 runs (100 atoms): 1,977 to 4,659 s each on 16 vCPUs (AMD EPYC).", "r²SCAN+rVV10 force constants in VASP, 4 runs (100 atoms): 473 to 756 s each on 16 vCPUs (AMD EPYC, Intel Xeon).", "r²SCAN+rVV10 elastic constants in VASP, 6 runs (100 atoms): 821 to 1,108 s each on 16 vCPUs (AMD EPYC, Intel Xeon).", "HSE06 levels in VASP, 4 runs (100 atoms): 182 to 246 s each on 16 vCPUs (AMD EPYC).", "r²SCAN optical spectrum in VASP, 4 runs (100 atoms): 596 to 1,171 s each on 16 vCPUs (AMD EPYC, Intel Xeon)."]}